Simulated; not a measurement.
{"formula": "WOCl4", "space_group": "I4", "property": "the electronic and static permittivities, Born charges and optical vibrations at Γ", "method": {"name": "the dielectric response, starting from the crystal as relaxed in r²SCAN+rVV10", "program": "our DFT code", "run_in": "r²SCAN+rVV10", "as_run": ["Our DFT code calculated the response to a field by perturbation theory in r²SCAN, and the vibrations at Γ from displacements in r²SCAN+rVV10, for the relaxed crystal."], "by_quantity": ["birefringence: r²SCAN, of the electrons alone, at long wavelengths; in size", "electronic permittivity: r²SCAN", "refractive index: r²SCAN, of the electrons alone, at long wavelengths"], "in_general": "Perturbation theory gives the electronic permittivity and, except in most magnets, the Born charges. Where it can't take the ground state's functional, another stands in. Harmonic vibrations give the ions' part. Against measurements, r²SCAN's electronic permittivity was typically 5% off (HSE06's 2%), at worst 31% high or 66% low, and the top frequency 3%. Across 120 crystals, r²SCAN's static permittivity was typically 4% off below 20, and 21% above. Our DFT code gives the electrons' response and force constants. A repeat uses VASP. Our own scripts take slopes where runs give only forces or Berry phases, impose symmetry and sum rules, find the modes, and apply Gonze and Lee's formulas."}, "notes": ["Our DFT code calculated the response to a field by perturbation theory in r²SCAN, and the vibrations at Γ from displacements in r²SCAN+rVV10, for the relaxed crystal."], "values": {"electronic_permittivity": "4.14 (in r²SCAN)", "static_permittivity": 6.0, "refractive_index": "2.036 (in r²SCAN)", "birefringence": "0.103 (in r²SCAN)", "lowest_optical_vibration_at_Γ_in_cm⁻¹": 85, "highest_vibration_at_Γ_without_the_longitudinal_shift_in_cm⁻¹": 820, "highest_vibration_at_Γ_with_the_longitudinal_shift_in_cm⁻¹": 919}, "structure": {"cell": {"a": 8.429, "c": 3.901}, "sites": [["W", "2a", 0, 0, 0], ["O", "2a", 0, 0, 0.4438], ["Cl", "8c", 0.0705, 0.7396, 0.9256]], "relaxed_in": "r²SCAN+rVV10", "starting_structure": "a measured one from the Crystallography Open Database"}, "notes_on_the_results": {"notes": ["Electronic permittivity ε∞, with the ions held: 4.28 in the plane of a and b and 3.87 along c, with a mean of 4.14. Well below the gap and above the vibrations, the mean gives a refractive index of 2.036, and the birefringence is 0.103, with the lower index for a field along c.", "Born charges in e, as means over directions: W +5.99, O −2.13 (principal values −5.18, −0.61 and −0.61), Cl −0.96 (principal values −2.16, −0.44 and −0.29). For a shift and a field along c they are +6.41, −5.18 and −0.31.", "Static permittivity, with the ions free and the cell held: 6.25 in the plane of a and b and 5.50 along c, with a mean of 6.00. Of the 1.85 that the ions add to the mean, 0.59 comes from the vibration at 334 cm⁻¹ (kinetic energy 61% O, 23% W and 16% Cl), 0.33 from that at 145 cm⁻¹ (85% Cl and 12% W) and 0.33 from that at 820 cm⁻¹ (94% O). The polar vibrations' mean frequency, weighted by what each adds and taken over inverse squares, is 223 cm⁻¹.", "Optical vibrations at Γ, without the longitudinal shift, in cm⁻¹: 85*, 113, 131* (×2), 145* (×2), 165*, 220, 327, 334* (×2), 364* (×2), 398*, 820*. Those marked * are infrared-active. The lowest one's kinetic energy is 100% Cl, and the highest one's 94% O. With the field that a long polar wave brings, the highest frequency in any direction is 919 cm⁻¹."]}, "run_times": {"this_calculation": ["Our DFT code, r²SCAN+rVV10 finite-difference Γ-point phonons with their ground state (6 atoms, 160 k-points): 23 s on 16 vCPUs (AMD EPYC).", "Our DFT code, r²SCAN DFPT permittivity and Born charges with their ground state (6 atoms, 160 k-points, further k-points of its own for the field's response): 6 s on 16 vCPUs (AMD EPYC).", "Together these used 7.7 vCPU-minutes."]}}